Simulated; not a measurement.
{"series": "The hops that limit the travel of guests between the sites in silicon, at the charge 0", "what_changes": "the guest", "about": "These values are gathered from the members' own records, and the series may have further members that aren't given here. A pair of members is compared in the methods that have both. The methods disagree on it if two put it in opposite orders, each by more than any stated margin, and it's otherwise too close to tell if one is within that margin. Signs are counted likewise. A percentage is null where the mean size is within the margin. Agreement between methods doesn't show that they're right.", "quantities": [{"quantity": "the migration volume, in Å³", "methods_and_checks": ["Plane-wave PAW DFT, from supercells' stresses, with each method on its own lattice. This kind missed its check against measurements. The main methods missed five measured migration volumes, all small, by 93% of their mean size on average. Only one was in a host with a gap, germanium, where r²SCAN has the right sign but over twice the size. No saddle's anisotropy was checked. A migration volume can depend on the supercell's size, mostly in oxides and Ge. In r²SCAN a larger supercell changed 13 of 77 migration volumes by over 10% and 0.5 Å³, with a median of 19% among those. Ten of them were among the 32 in oxides, and two among the five in Ge."], "members": [{"member": "an interstitial Ar", "r²SCAN": -0.4, "HSE06": -0.1, "PBEsol": -0.6}, {"member": "an interstitial C", "r²SCAN": -4.9, "HSE06": -5.2, "PBEsol": -5.2}, {"member": "an interstitial Co", "r²SCAN": 5.0, "HSE06": 4.2, "DD-r²SCAN": 4.6}, {"member": "an interstitial Fe", "r²SCAN": 6.3, "HSE06": 5.9, "PBEsol": 6.1}, {"member": "an interstitial Ge", "note": "The atom that moves most is Si.", "r²SCAN": 2.0, "HSE06": 1.8, "PBEsol": 1.4}, {"member": "an interstitial He", "r²SCAN": 1.9, "HSE06": 1.9, "PBEsol": 1.9}, {"member": "an interstitial Hf", "note": "By the search, a change of spin on the way could lower the barrier.", "r²SCAN": 10.9, "HSE06": 11.0, "PBEsol": 9.3}, {"member": "an interstitial Mo", "note": "By the search, a change of spin on the way could lower the barrier.", "r²SCAN": 15.1, "HSE06": 15.0, "PBEsol": 14.9}, {"member": "an interstitial Ni", "r²SCAN": -4.2, "HSE06": -3.9, "PBEsol": -3.4}, {"member": "an interstitial O", "r²SCAN": -6.9, "HSE06": -7.5, "DD-r²SCAN": -7.0}, {"member": "an interstitial Pd", "r²SCAN": 5.3, "HSE06": 4.8, "PBEsol": 5.2}, {"member": "an interstitial Pt", "r²SCAN": -5.6, "HSE06": -5.0, "PBEsol": -4.8}, {"member": "an interstitial S", "r²SCAN": -0.7, "HSE06": -0.7, "PBEsol": -1.0}, {"member": "an interstitial Ta", "note": "By the search, a change of spin on the way could lower the barrier.", "r²SCAN": 14.2, "HSE06": 14.3, "PBEsol": 15.1}, {"member": "an interstitial Ti", "r²SCAN": 10.2, "HSE06": 10.3, "PBEsol": 10.2}, {"member": "an interstitial W", "note": "By the search, a change of spin on the way could lower the barrier.", "r²SCAN": 16.2, "HSE06": 16.1, "PBEsol": 15.9}, {"member": "an interstitial Zn", "r²SCAN": 2.0, "HSE06": 1.6, "PBEsol": 1.7}], "agreement": {"margin": 0.7, "all methods": {"on_each_member's_sign": {"agree": 15, "disagree": 0, "too_close_to_tell": 2}, "on_each_pair's_order": {"agree": 127, "disagree": 0, "too_close_to_tell": 9}}, "HSE06 against r²SCAN": {"on_each_member's_sign": {"agree": 15, "disagree": 0, "too_close_to_tell": 2}, "on_each_pair's_order": {"agree": 127, "disagree": 0, "too_close_to_tell": 9}, "mean_difference": -0.112, "mean_absolute_difference_as_percent_of_the_mean_size": 4.4, "mean_absolute_difference_in_changes_between_members_as_percent_of_their_mean_size": 4.8}, "PBEsol against r²SCAN": {"on_each_member's_sign": {"agree": 13, "disagree": 0, "too_close_to_tell": 2}, "on_each_pair's_order": {"agree": 97, "disagree": 0, "too_close_to_tell": 8}, "mean_difference": -0.107, "mean_absolute_difference_as_percent_of_the_mean_size": 6.6, "mean_absolute_difference_in_changes_between_members_as_percent_of_their_mean_size": 7.5}, "DD-r²SCAN against r²SCAN": {"on_each_member's_sign": {"agree": 2, "disagree": 0}, "on_each_pair's_order": {"agree": 1, "disagree": 0}, "mean_difference": -0.25, "mean_absolute_difference_as_percent_of_the_mean_size": 4.2, "mean_absolute_difference_in_changes_between_members_as_percent_of_their_mean_size": 2.5}}}]}